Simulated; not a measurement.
{"formula": "LaYC", "space_group": "Pmmn", "property": "orbital make-up of the electronic states", "method": {"name": "r²SCAN+rVV10, with Löwdin's projections of the states", "program": "our DFT code", "known_error": "In our tests on 61 crystals, our DFT code and VASP agreed within 0.05 eV on a centre and 1 point on a share nine times in ten, but another choice of orbitals often changes a share by 10 to 60% of itself, and typically moves a centre by 0.1 eV, or by 0.3 for an early metal's d and 0.7 for a metal's p."}, "notes": ["Our DFT code projects the states on free atoms' orbitals, made orthogonal by Löwdin's method, and our own script averages over energy, so counts and shares are approximate.", "A shell's centre is the mean energy of the middle 80% of its filled states, over all its element's atoms, and its marks are the means around their 10% and 90% points. Its count includes its share of the bonds, so a formally empty shell has one too.", "Energies are from the Fermi level, and states are counted down to −12 eV, or −17 for La 5d, Y 4d and C 2p. A shell may have gaps between its marks, so its centre is a mean and needn't be a level. Weight in a distant band can pull a mark far out, and the centre too.", "Densities of states are of both spins, and are converged to about 5%, except beside narrow peaks and in dips. Those at the Fermi level are averaged over about 0.1 eV, so beside a steep edge they take in its tail.", "The rest of the states lies in shells that aren't named, such as most elements' outer s, or in no orbital, as between the atoms. Most metals' empty p shells aren't projected on, so their neighbours' counts and shares take in part of that weight.", "The d shells of La and Y are wide enough to take in part of the neighbours' states, so their weight in the filled states and at the Fermi level can be too high.", "The f shell of La is empty in the free atom, so its count is mixed in from other states, and its weight in the filled states and at the Fermi level depends much on the projection."], "caution": "The crystal's structure or ground state is in some doubt; see the notes after the results.", "structure": {"origin_choice": 2, "cell": {"a": 3.66, "b": 5.087, "c": 8.201}, "sites": [["La", "2a", 0.25, 0.25, 0.1687], ["Y", "2a", 0.25, 0.25, 0.5903], ["C", "2b", 0.25, 0.75, 0.6185]], "relaxed_in": "r²SCAN+rVV10", "starting_structure": "a calculated one from the Alexandria database"}, "values": {"filled_shells": {"La 5d": {"electrons_per_atom": 2.1, "centre_eV": -1.52, "lower_mark_eV": null, "upper_mark_eV": -0.3}, "La 4f": {"electrons_per_atom": 0.2, "centre_eV": -1.45, "lower_mark_eV": -4.8, "upper_mark_eV": -0.3}, "Y 4d": {"electrons_per_atom": 1.8, "centre_eV": null, "lower_mark_eV": null, "upper_mark_eV": -0.3}, "C 2p": {"electrons_per_atom": 3.3, "centre_eV": -1.89, "lower_mark_eV": -3.0, "upper_mark_eV": -1.1}}, "states_at_the_fermi_level_per_eV_per_atom": 0.73, "mean_states_per_eV_per_atom_in_ranges_from_the_fermi_level": {"−1.5 to 0 eV": 0.62, "−0.3 to 0 eV": 0.67, "0 to 0.3 eV": 0.78, "0 to 1.5 eV": 0.81}, "shares_at_the_fermi_level_percent": {"La 5d": 41, "Y 4d": 36, "C 2p": 5, "La 4f": 3, "the rest": 16}, "states_at_the_fermi_level_per_eV_per_atom_of_its_element": {"La 5d": 0.89, "La 4f": 0.057, "Y 4d": 0.78, "C 2p": 0.12}}, "ground_state": {"method": "r²SCAN+rVV10", "program": "our DFT code", "energy_above_hull_meV_per_atom": 31, "magnetic_order": "ferromagnetic", "kind_of_order_is_decided_in_this_method": false}, "notes_on_the_results": {"notes": ["Part of Y 4d lies far down, among the s bands, which pull its lower mark down to −8.0 eV, and can pull its centre too, which comes out at −2.20 eV, so neither is given as a value.", "Part of La 5d lies far down, among the s bands, which pull its lower mark down to −5.6 eV, so that isn't given as a value.", "Within 1.5 eV of the Fermi level the density of states, per eV and atom and averaged over about 0.1 eV, is highest (1.83) at the lower end of that range. Within 1.5 eV of the Fermi level it is lowest (0.19) at −1.10 eV.", "The remaining notes are on the crystal's structure and ground state.", "The magnetic order is undecided, since no order with opposed spins was tried. DFT often gives a metal weak moments that the real one lacks, so this one's may not be real."]}, "run_times": {"this_property": ["Our DFT code, r²SCAN+rVV10 single point with density of states (6 atoms, 350 k-points, 1,872-point k-mesh for the density of states, spin-polarised): 2.3 min on 16 vCPUs (Intel Xeon)."]}}